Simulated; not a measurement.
{"material": "amorphous Ge₄₄Te₃₂Se₂₄", "family": "selector and phase-change alloys", "design": {"base": "Ge", "second": "Se", "second_percent": 24, "third": "Te", "third_percent": 32, "fourth": null, "fourth_percent": 0}, "nominal_atomic_percent": {"Ge": 44.0, "Se": 24.0, "Te": 32.0}, "method": "One cell of this glass, which learned potentials quenched from the melt and DFT then relaxed. One cell's values scatter about the glass's. The melts were cooled under a load, which was chosen to bring six trial glasses near their measured densities. So fast a quench leaves more disorder than a real glass has, and the composition may really crystallise or unmix. VASP then calculated the cells in r²SCAN+rVV10 at one k-point, without spin. A cell counts as relaxed if no force is over 0.15 eV/Å. A learned potential proposes how the ions follow a strain or a field, and directions in which it slides are pinned. That can leave one cell's modulus a fifth too high. The moduli are Voigt's averages, an upper bound. Neighbours are counted within 0.4 Å of the sum of their covalent radii but not across four-membered rings, and their means are over the atoms. The mean bond length averages each kind of bond's median. The formation energy is from the elements' crystals and molecules, whose runs had their own cutoff and k-meshes, with no correction. The electrons' responses are plain r²SCAN's. The spectrum is of independent electrons on a finer mesh, with the empty bands raised by HSE06's shift. Tauc's line is fitted where α is 100,000 to 400,000 per cm. The index is at 1550 nm, from that spectrum alone. The index leaves out the defects' absorption, below the Tauc gap or under 0.25 eV in r²SCAN. A nearly gapless cell's index can be a fifth from the others'.", "check_against_measurements": {"summary": "Against measurements on chalcogenide films and glasses, this method's mean error, and its root-mean-square error in a change, were: density 3% low and 4% (32 cases, and 1 with no value); Young's modulus 14% low and 20% (32 cases); index 7% high and 11% (18 cases); dielectric constant κ 4% high and 24% (8 cases, and 2 with no value); Tauc gap 22% low and 29% (27 cases). Over amorphous materials of all sorts, they were 1% high and 2% for 50 bond lengths, and 1% high and 13% for 53 coordination numbers. Between like materials the Tauc gap did no better than predicting no change. There were too few cases to judge dielectric constant κ. No formation energy or thermal conductivity was compared.", "properties": {"density": {"bar": "met", "least_change_taken_as_resolved": "10%"}, "Young's modulus": {"bar": "missed, with an error in a change of 20%, against a bar of 13% and 44% for predicting no change", "least_change_taken_as_resolved": "22%"}, "refractive index": {"bar": "missed, with an error in a change of 11%, against a bar of 3.5% and 22% for predicting no change", "least_change_taken_as_resolved": "13%"}, "mean bond length": {"bar": "missed, with an error in a change of 2.7% among films, against a bar of 2% and 22% for predicting no change", "least_change_taken_as_resolved": "4%"}, "mean coordination number": {"bar": "missed, with an error in a change of 13% (15% among films), against a bar of 10% and 69% for predicting no change", "least_change_taken_as_resolved": "17%"}}, "failed": {"Tauc gap, between like materials": "an error in a change of 29%, against a bar of 9% and 24% for predicting no change"}}, "atoms_in_the_cell": {"Ge": 44, "Se": 24, "Te": 32}, "density_g_per_cm3": 5.163, "youngs_modulus_gpa": 27.578, "mean_coordination": 2.92, "mean_bond_length_angstrom": 2.622, "formation_energy_ev_per_atom": -0.033, "refractive_index": 4.409, "tauc_gap_ev": 0.451, "bulk_modulus_gpa": 20.431, "shear_modulus_gpa": 10.815, "hse06_gap_between_levels_at_gamma_ev": 0.569, "failures": ["It gave no response to a field. Its gap in r²SCAN is under 0.25 eV, which is too narrow for a finite field."], "structure_from_the_learned_potential": {"cubic_cell_side_angstrom": 14.219, "positions_angstrom": {"Ge": [[13.565, 11.903, 7.323], [9.436, 1.931, 0.363], [6.843, 9.303, 4.383], [6.909, 10.542, 6.617], [3.72, 6.085, 2.678], [0.659, 9.054, 9.02], [2.919, 4.227, 10.622], [11.491, 5.102, 2.76], [2.513, 6.734, 11.991], [12.026, 3.816, 9.598], [11.735, 10.133, 1.416], [4.571, 12.724, 2.939], [11.033, 7.641, 12.502], [12.247, 13.132, 13.75], [2.363, 11.333, 12.042], [8.754, 7.222, 6.948], [13.904, 0.969, 7.656], [3.286, 10.287, 14.186], [12.304, 3.638, 6.091], [2.125, 12.374, 9.291], [8.375, 0.451, 11.514], [13.566, 9.702, 11.597], [0.187, 2.649, 12.82], [11.024, 10.717, 4.903], [10.479, 13.383, 2.531], [14.112, 7.477, 0.702], [1.12, 6.104, 5.315], [9.401, 2.427, 4.524], [2.497, 0.568, 0.837], [4.282, 7.512, 6.816], [7.06, 12.954, 7.353], [6.087, 11.431, 10.78], [6.266, 3.185, 12.638], [10.208, 12.184, 9.753], [6.63, 6.908, 13.797], [6.013, 9.043, 9.733], [3.413, 1.846, 3.872], [5.503, 6.305, 8.98], [9.812, 6.185, 10.59], [8.052, 3.94, 1.059], [5.336, 1.577, 9.24], [3.892, 0.397, 5.848], [5.66, 9.848, 0.7], [11.023, 5.776, 6.338]], "Se": [[12.492, 0.032, 1.745], [5.427, 13.038, 9.112], [1.509, 10.786, 7.336], [6.628, 7.103, 5.664], [11.852, 2.757, 3.902], [5.679, 3.858, 0.844], [7.157, 9.22, 13.162], [10.535, 3.965, 11.415], [1.324, 1.298, 2.914], [12.881, 10.638, 3.444], [4.023, 12.328, 5.229], [8.756, 0.896, 2.551], [9.984, 12.847, 4.782], [4.79, 9.888, 7.67], [11.856, 10.259, 7.095], [8.671, 5.637, 13.645], [9.264, 13.548, 7.916], [7.659, 2.092, 9.984], [11.138, 9.824, 11.51], [5.058, 0.789, 2.451], [13.639, 13.592, 5.737], [7.35, 0.888, 13.621], [8.274, 12.233, 11.479], [9.916, 11.665, 0.952]], "Te": [[0.473, 0.076, 13.052], [0.32, 4.847, 1.635], [2.369, 3.587, 13.981], [12.666, 6.937, 4.611], [8.699, 4.904, 3.452], [7.919, 5.219, 8.646], [0.303, 3.048, 10.21], [13.683, 6.956, 12.273], [9.468, 8.764, 4.221], [2.599, 7.708, 0.387], [8.505, 9.605, 8.553], [0.607, 3.221, 6.313], [6.362, 1.115, 6.387], [12.504, 3.871, 14.185], [2.886, 8.114, 4.344], [11.031, 2.138, 7.853], [13.685, 12.796, 9.772], [6.819, 11.705, 2.133], [13.84, 10.691, 14.209], [4.389, 4.106, 4.624], [2.338, 11.904, 1.837], [4.185, 4.022, 8.278], [5.168, 5.906, 11.712], [12.019, 6.359, 8.791], [2.97, 9.098, 10.586], [10.927, 0.346, 11.304], [10.584, 7.86, 0.931], [6.062, 7.576, 2.141], [2.478, 0.585, 8.051], [1.527, 6.755, 7.93], [4.716, 12.586, 12.668], [3.867, 1.969, 11.835]]}}, "structure_relaxed_by_dft": {"cubic_cell_side_angstrom": 14.343, "positions_angstrom": {"Ge": [[13.65, 11.861, 7.334], [9.508, 1.896, 0.261], [6.992, 9.557, 4.397], [6.944, 10.663, 6.669], [3.927, 6.269, 2.483], [0.769, 8.862, 9.054], [2.776, 4.34, 10.662], [11.463, 5.014, 2.866], [2.79, 6.736, 12.205], [12.054, 4.018, 9.72], [11.967, 10.386, 1.219], [4.605, 12.992, 3.055], [11.342, 7.65, 12.502], [12.421, 13.412, 13.877], [2.417, 11.378, 12.096], [8.84, 7.258, 7.127], [13.944, 0.838, 7.78], [3.426, 10.556, 14.321], [12.391, 3.698, 6.252], [2.051, 12.279, 9.354], [8.366, 0.431, 11.609], [13.78, 9.842, 11.431], [0.08, 2.835, 13.028], [11.201, 10.793, 4.762], [10.614, 13.529, 2.506], [14.232, 7.696, 0.633], [1.443, 5.772, 5.34], [9.534, 2.292, 4.584], [2.554, 0.752, 0.892], [4.615, 7.432, 6.754], [7.066, 13.061, 7.41], [6.153, 11.423, 10.828], [6.29, 3.326, 12.746], [10.204, 12.338, 9.809], [6.682, 7.056, 13.922], [6.02, 9.021, 9.801], [3.237, 1.849, 4.101], [5.446, 6.019, 8.834], [9.509, 6.08, 11.451], [8.133, 3.91, 1.078], [5.36, 1.537, 9.422], [3.801, 0.378, 6.041], [5.808, 10.06, 0.715], [10.976, 5.753, 6.392]], "Se": [[12.652, 0.058, 1.824], [5.476, 13.055, 9.179], [1.451, 10.706, 7.364], [6.878, 7.326, 5.566], [11.965, 2.769, 4.03], [5.773, 3.929, 0.879], [7.254, 9.358, 13.247], [10.697, 3.909, 11.676], [1.253, 1.33, 2.967], [13.071, 10.718, 3.309], [4.037, 12.455, 5.324], [8.873, 0.886, 2.489], [10.164, 12.939, 4.757], [4.818, 9.808, 7.633], [11.936, 10.253, 6.966], [8.823, 5.852, 14.028], [9.251, 13.712, 7.948], [7.677, 2.13, 10.115], [11.331, 9.743, 11.347], [5.06, 0.984, 2.759], [13.784, 13.607, 5.815], [7.354, 0.909, 13.72], [8.306, 12.308, 11.574], [10.064, 11.858, 0.874]], "Te": [[0.558, 0.248, 13.246], [0.305, 5.063, 1.739], [2.318, 3.802, 14.159], [12.581, 6.845, 4.568], [8.689, 4.752, 3.568], [7.894, 5.136, 8.472], [0.224, 3.039, 10.346], [13.956, 7.018, 12.325], [9.567, 8.901, 4.12], [2.673, 7.952, 0.456], [8.526, 9.743, 8.591], [0.577, 3.085, 6.543], [6.288, 1.146, 6.601], [12.535, 4.062, 0.187], [3.064, 7.996, 4.479], [11.106, 2.212, 8.048], [13.694, 12.643, 9.839], [6.856, 11.979, 2.217], [14.023, 10.981, 14.077], [3.901, 4.3, 4.697], [2.426, 12.221, 1.808], [3.999, 3.81, 8.311], [5.473, 6.087, 11.732], [11.982, 6.458, 8.824], [3.052, 9.138, 10.667], [10.933, 0.344, 11.364], [10.951, 8.042, 0.801], [6.254, 7.784, 2.13], [2.381, 0.442, 8.245], [1.837, 6.615, 8.022], [4.74, 12.751, 12.609], [3.839, 2.175, 12.026]]}}, "run_times": ["melt and quench on a learned NEP in LAMMPS, and an anneal on PET-MAD-S 1.6, 6 runs (100 atoms): 733 to 1,228 s each on 4 vCPUs (AMD EPYC, Intel Xeon).", "r²SCAN+rVV10 relaxation in VASP, 6 runs (100 atoms): 420 to 1,718 s each on 16 vCPUs (AMD EPYC, Intel Xeon).", "r²SCAN response to a field in VASP, 3 runs (100 atoms): 1,274 to 1,942 s each on 16 vCPUs (AMD EPYC, Intel Xeon).", "r²SCAN+rVV10 force constants in VASP, 3 runs (100 atoms): 475 to 529 s each on 16 vCPUs (AMD EPYC, Intel Xeon).", "r²SCAN+rVV10 elastic constants in VASP, 6 runs (100 atoms): 936 to 1,248 s each on 16 vCPUs (AMD EPYC).", "HSE06 levels in VASP, 4 runs (100 atoms): 232 to 259 s each on 16 vCPUs (AMD EPYC).", "r²SCAN optical spectrum in VASP, 4 runs (100 atoms): 631 to 716 s each on 16 vCPUs (AMD EPYC).", "r²SCAN response to a field in VASP, with no result: 95 s on 16 vCPUs (AMD EPYC)."]}